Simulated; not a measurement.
{"formula": "Y4SbTeSe2", "space_group": "P2/m", "property": "relaxed structure and formation energy", "method": {"name": "r²SCAN+rVV10", "program": "dft"}, "notes": ["A learned potential took the relaxation's first steps, and DFT finished it. No distortion of lower symmetry was looked for, except any that an order of spins or orbitals brings, so the crystal may be unstable against one.", "The values with spin–orbit coupling rest on a further run, with no atom moved. All the others leave it out.", "The hull is built from a list of measured and predicted phases of these elements, in the same method. Most of those were relaxed by a learned potential and then loosely by DFT, which in a few left the potential's cell as it was.", "In our tests the cohesive energies of 22 transition metals missed by 0.4 eV per atom on average, and a compound carries its elements' errors in proportion.", "The states at the Fermi level are averaged over about 0.1 eV.", "A label such as Y1 counts that element's sites, in the structure's order.", "Our list of phases has no other structure of this formula, so none was compared."], "structure": {"cell": {"a": 7.277, "b": 4.198, "c": 7.315, "beta": 109.37}, "sites": [["Y", "2m", 0.2344, 0, 0.7243], ["Y", "2n", 0.2494, 0.5, 0.269], ["Sb", "1a", 0, 0, 0], ["Te", "1e", 0.5, 0.5, 0], ["Se", "1f", 0, 0.5, 0.5], ["Se", "1g", 0.5, 0, 0.5]], "relaxed_in": "r²SCAN+rVV10", "before_relaxation": {"source": "a calculated one from the Alexandria database", "space_group": "P2/m", "cell": {"a": 7.319, "b": 4.215, "c": 7.374, "beta": 109.16}, "sites": [["Y", "2m", 0.2332, 0, 0.7229], ["Y", "2n", 0.2496, 0.5, 0.2704], ["Sb", "1a", 0, 0, 0], ["Te", "1e", 0.5, 0.5, 0], ["Se", "1f", 0, 0.5, 0.5], ["Se", "1g", 0.5, 0, 0.5]]}}, "values": {"formation_energy_eV_per_atom": -1.77, "energy_above_hull_meV_per_atom": 23, "cohesive_energy_eV_per_atom": 5.28, "band_gap_eV": 0.0, "states_at_fermi_level_per_eV_per_atom": 0.4, "unenhanced_sommerfeld_coefficient_mJ_per_K2_per_mol_of_atoms": 0.95, "density_g_per_cm3": 6.01, "volume_Å3_per_atom": 26.36, "magnetic_order": "none", "formation_energy_with_spin_orbit_eV_per_atom": -1.768, "band_gap_with_spin_orbit_eV": 0.0, "states_at_fermi_level_with_spin_orbit_per_eV_per_atom": 0.4, "dimensions_of_bonding": 3, "is_polar": false, "nearest_neighbours_Å": {"Y–Se": 2.86, "Y–Sb": 3.03, "Y–Te": 3.09}, "neighbours": {"Y1": "3 Se (2 at 2.86 and 1 at 2.92 Å), 1 Sb at 3.04 Å and 2 Te at 3.10 Å", "Y2": "3 Se (1 at 2.86 and 2 at 2.92 Å), 2 Sb at 3.03 Å and 1 Te at 3.09 Å [YSe₃Te, with angles of 89, 92, 93 and 177°]", "Sb": "6 Y (4 at 3.03 and 2 at 3.04 Å) [octahedron, angles 85 to 95°]", "Te": "6 Y (2 at 3.09 and 4 at 3.10 Å)", "Se1": "6 Y at 2.86 Å", "Se2": "6 Y at 2.92 Å"}, "shortest_distances_of_other_pairs_Å": {"Y–Y": 3.87}, "lowest_mixture_of_other_formulas": [{"formula": "Y2TeSe", "space_group": "P6_3/mmc", "share_of_atoms": 0.4, "formation_energy_eV_per_atom": -1.85, "structure_is_by_analogy": true}, {"formula": "YSe", "space_group": "Fm-3m", "share_of_atoms": 0.3, "formation_energy_eV_per_atom": -2.041, "structure_is_from": "the Materials Project"}, {"formula": "Y6Sb5Te", "space_group": "C2/m", "share_of_atoms": 0.3, "formation_energy_eV_per_atom": -1.47, "structure_is_from": "Alexandria"}], "energy_above_that_mixture_meV_per_atom": 23}, "notes_on_the_results": {"notes": ["Through its 2 Te and 3 Se, Y1 shares edges with 8 Y, and corners with 9 Y (Y–Se/Te–Y 92 to 180°). Through its 1 Te and 3 Se, Y2 shares edges with 5 Y, and corners with 10 Y (Y–Se/Te–Y 92 to 180°). That count leaves out Sb.", "The formation energy is relative to hcp Y (ferromagnetic in r²SCAN+rVV10, unlike the real metal; the moments lower that metal by about 40 meV per Y atom), rhombohedral Sb, trigonal Te and trigonal Se.", "No lower state came from starting with parallel spins."], "on_the_method": {"known_error": "On compounds with a large volume per atom in our tests, it missed measured formation enthalpies by 0.06 eV per atom and volumes by 1.7% on average. Its competing phases and elements may have used any of our builds. Put on one zero, their energies agreed within 0.13 meV per atom in nine of ten, but about one magnetic run in fifty ended in another state."}}, "run_times": {"relaxation_and_ground_state": ["The learned potential PET-MAD, first guess at the structure, which DFT may not use (8 atoms): 14 s on 4 vCPUs (AMD EPYC).", "r²SCAN+rVV10 single point, 2 runs (8 atoms): 13 s (144 k-points, light settings) and 19 s (48 k-points, spin-polarised) on 4 vCPUs (AMD EPYC).", "r²SCAN+rVV10 single point, 3 runs (8 atoms): from 7 s (144 k-points, spin-polarised, light settings) to 10 s (420 k-points) on 16 vCPUs (AMD EPYC), summing to 26 s.", "r²SCAN+rVV10 relaxation (8 atoms, 200 k-points, 5 steps): 8 s on 16 vCPUs (AMD EPYC).", "r²SCAN+rVV10 single point with band energies (8 atoms, 240 k-points, bands at 299 k-points): 12 s on 16 vCPUs (AMD EPYC).", "r²SCAN+rVV10 single point with density of states (8 atoms, 96 k-points, 768-point k-mesh for the density of states): 11 s on 16 vCPUs (AMD EPYC).", "r²SCAN+rVV10+SOC single point with density of states (8 atoms, 96 k-points, 768-point k-mesh for the density of states): 35 s on 16 vCPUs (AMD EPYC).", "Together these used 28 vCPU-minutes."]}}